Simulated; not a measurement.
{"formula": "FeCoAl2", "space_group": "I4/mmm", "property": "electron–phonon coupling and superconductivity", "method": {"name": "An attempt at harmonic phonons and their coupling to the electrons by linear response in r²SCAN, without spin–orbit coupling, and then at the isotropic Eliashberg equations, with an assumed μ* of 0.13, the conventional value (arXiv:cond-mat/9604124), which we take at the phonons' root mean square energy", "program": "dft", "known_error": "In our tests on 39 superconductors it gave 0.3 to 5.5 times the measured transition temperature, and typically 1.3 times, on 20 its λ was typically 1.5 times the value inferred from experiment, and a few metals that hardly superconduct, or don't, got transitions of up to 12 K."}, "notes": ["The remaining notes are on the crystal's structure and ground state.", "r²SCAN puts the magnetic metals Cr, Fe and Co too low in energy beside many of their compounds, so one that has been made can seem unstable, most of all where that element is among its competing phases.", "r²SCAN can give a metal moments that are too large, or that the real one lacks, and can choose the wrong order."], "caution": "Some of these results are doubtful; see the notes after them.", "values": {"electron_phonon_coupling_lambda": null, "superconducting_temperature_K": null}, "structure": {"cell": {"a": 3.921, "c": 6.2}, "sites": [["Fe", "2a", 0, 0, 0], ["Co", "2b", 0, 0, 0.5], ["Al", "4d", 0, 0.5, 0.25]], "relaxed_in": "r²SCAN", "starting_structure": "a calculated one from the Open Quantum Materials Database"}, "ground_state": {"method": "r²SCAN", "program": "dft", "energy_above_hull_meV_per_atom": 25, "magnetic_order": "antiferromagnetic"}, "notes_on_the_results": {"notes": ["No value is given. The ground state has moments, which a run in PBEsol didn't keep, and this calculation is of the crystal without them.", "The run's numbers follow all the same. They may be far off.", "The DFT code relaxed the crystal again in r²SCAN, where its volume is 4.7% smaller, its cell's proportions change by 12% and its space group becomes Fm-3m. Linear response gave its harmonic phonons and their coupling to the electrons, on a mesh that stands for a supercell 12 Å wide. The electrons' smearing of 0.4 eV, with which the phonons were calculated, can hide a weak charge-density wave. For the sums over the Fermi surface, the phonons and their coupling were interpolated onto a much denser mesh.", "Coupling: λ = 0.11, with 0.43 states per eV per atom at r²SCAN's Fermi level. The phonons that couple have a logarithmic mean of 29.2 meV and a root mean square of 32.6 meV, so λ⟨ω²⟩ = 116 meV². That product goes inversely as the mass of the atoms that move, so it weighs light atoms most, and compares the strength of scattering only between crystals of like masses. The highest phonon is 50.6 meV.", "Phonons under 28.7 meV give half of λ. By wavevector, the 41% of the zone that couples most strongly gives half. The three lowest of the 12 branches give 39%. By the atoms that move, Fe gives 0.04, Co gives 0.03 and Al gives 0.04.", "Transition: the isotropic Eliashberg equations give none down to 0.1 K with an assumed repulsion of μ* = 0.13, or even 0.10.", "The coupling makes the electrons 1 + λ = 1.11 times as heavy, and with that their heat capacity over the temperature is γ = 4.45 mJ/(mol K²) per formula unit. The bands alone give a plasma energy of E = 5.2 eV and a Fermi speed of v = 0.52 × 10⁶ m/s, in the mean over directions. With no isotropic transition, no gap, penetration depth or coherence length is given.", "With an eighth of the points on the mesh for the Fermi surface, λ comes out within 1%. The full mesh's density of states is within 3% of the converged one. The phonons' own mesh wasn't refined. The phonons were calculated directly at none of the wavevectors that would double the primitive cell, so an instability there could be missed.", "The remaining notes are on the crystal's structure and ground state.", "The crystal's relaxation began in space group Fm-3m with 4 atoms in the primitive cell, and didn't keep that symmetry.", "Another structure of this formula, one built by analogy with a form of CoNiAl₂, in space group P4/mmm, lies 10 meV per atom below the crystal.", "Against the structure on which the magnetic orders were first compared, the lowest one's relaxation strains the crystal by up to 8.7%."]}, "run_times": {"this_property": ["r²SCAN single point (4 atoms, 200 k-points): 5 s on 4 vCPUs (Intel Xeon).", "r²SCAN relaxation, 3 runs (4 atoms): from 6 s (9×9×9 k-mesh, 4 steps) to 12 s (17×17×17 k-mesh, 4 steps) on 4 vCPUs (Intel Xeon), summing to 27 s.", "r²SCAN DFPT electron–phonon coupling with its ground state, Boltzmann resistivity and Eliashberg equations (4 atoms, 9×9×9 k-mesh, 3×3×3 q-mesh, 24×24×24 fine k- and q-mesh): 7.2 min on 16 vCPUs (Intel Xeon).", "Together these used 2.0 vCPU-hours."]}}